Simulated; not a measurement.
{"formula": "Tl3Pu3SnS8", "space_group": "R-3m", "property": "magnetic ground state among collinear orders", "method": {"name": "r²SCAN+rVV10", "program": "dft", "known_error": "On compounds of Ce, Yb and the actinides in our tests, it told rightly whether a magnet has a net moment or is an antiferromagnet in 29 of 41, and gave moments to 30 of 43 that have no magnetic order."}, "notes": ["The moments are spins alone, and a site's is that within a sphere whose radius is about 0.4 of its atom's shortest bond.", "A label such as S1 counts that element's sites, in the structure's order.", "The values with spin–orbit coupling rest on a further run, with no atom moved and the spins started along c. All the others leave it out. A small change in an actinide's spin doesn't show that the coupling matters little.", "A partly filled 5f shell has several states in r²SCAN, and a calculation can end in one that is up to 0.1 eV per atom above the lowest, with another gap and another ranking of the magnetic orders.", "The moments on plutonium are the spins alone, without the orbital moment, which opposes the spin and is usually as large or larger. The real moments on plutonium, and their order, may be quite different, or they may vanish. With five 5f electrons plutonium's real moment is about 1 μB at most, and with six it is zero, so a larger spin here doesn't mean a larger real moment.", "r²SCAN puts the filled 5f levels of plutonium too high and the empty ones too low, which can close a gap.", "r²SCAN+rVV10 can give a metal moments that are too large, or that the real one lacks, and can choose the wrong order."], "caution": "Some of these results are doubtful; see the notes after them.", "values": {"magnetic_order": "antiferromagnetic", "kind_of_order_is_decided_in_this_method": false, "net_moment_μB_per_formula_unit": 0.0, "site_moments_μB": {"Pu": [4.63, -4.63], "S1": [0.08, -0.08], "S2": [0.05, -0.05]}, "with_spin_orbit": {"sizes_of_spin_moments_μB": {"Pu": 4.43}}, "without_it_on_the_same_k_points": {"sizes_of_spin_moments_μB": {"Pu": 4.65}}, "list_of_orders": [{"order": "the ground state's order (spins opposed in none of the Pu–Pu pairs at 4.03 Å and all at 7.78 Å)", "energy_meV_per_magnetic_atom": -0.4}, {"order": "parallel spins", "energy_meV_per_magnetic_atom": 0}, {"order": "spins opposed in 1/3 of the Pu–Pu pairs at 4.03 Å and 5/6 at 7.78 Å", "energy_meV_per_magnetic_atom": 13.6}, {"order": "spins opposed in 1/3 of the Pu–Pu pairs at 4.03 Å and 2/3 at 7.78 Å", "energy_meV_per_magnetic_atom": 14.5}]}, "structure": {"cell": {"a": 8.059, "c": 22.31}, "sites": [["Tl", "9d", 0.5, 0, 0.5], ["Pu", "9e", 0.5, 0, 0], ["Sn", "3a", 0, 0, 0], ["S", "6c", 0, 0, 0.2661], ["S", "18h", 0.1587, 0.8413, 0.0641]], "relaxed_in": "r²SCAN+rVV10", "starting_structure": "a calculated one from the Alexandria database"}, "ground_state": {"method": "r²SCAN+rVV10", "program": "dft", "energy_above_hull_meV_per_atom": 47}, "notes_on_the_results": {"notes": ["By their coarse meshes of k-points, the list's energies can be several meV off.", "The magnetic order is undecided, since the lowest states are too close to rank with confidence. One of them has a net moment of 14.6 μB per formula unit, and the values are for another. Spins are parallel out to 6.98 Å, and opposed in all of the Pu–Pu pairs at 7.79 Å and in none at 8.06 Å. The spins form alternating (001) layers, 7.4 Å apart.", "This is the lowest state found from six collinear starts. The list's distances and energies, per Pu, are from rougher runs with fewer k-points, on the structure relaxed from parallel spins. With the two compared states relaxed and with the full k-points, this state lies 0.4 meV per Pu below parallel spins. The list leaves out further states, from +32 up."]}}